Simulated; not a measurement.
{"formula": "C9H7NS2", "space_group": "P2_1/c", "property": "band gap", "method": {"name": "HSE06, without phonons or spin–orbit coupling, but for the values that name the coupling", "program": "dft", "known_error": ""}, "notes": ["Coordinates of k are in the reciprocal axes of the conventional cell."], "caution": "The crystal's structure or ground state is in some doubt; see the notes after the results.", "values": {"band_gap_eV": 3.64, "gap_type": "direct", "valence_top_at": "zone-boundary point k = (0.5, 0, 0)", "conduction_bottom_at": "zone-boundary point k = (0.5, 0, 0)", "least_direct_gap_eV": 3.64, "band_gap_with_spin_orbit_eV": 3.64}, "structure": {"cell": {"a": 5.585, "b": 11.72, "c": 13.5, "beta": 107.12}, "sites": [["C", "4e", -0.0021, 0.1306, 0.3725], ["C", "4e", 0.1345, 0.6667, 0.625], ["C", "4e", 0.2005, 0.7328, 0.5544], ["C", "4e", 0.2892, 0.5913, 0.4337], ["C", "4e", 0.3282, 0.6996, 0.4788], ["C", "4e", 0.3923, 0.2561, 0.6226], ["C", "4e", 0.4094, 0.5596, 0.3615], ["C", "4e", 0.4317, 0.1357, 0.1671], ["C", "4e", 0.4889, 0.7242, 0.95], ["H", "4e", 0.1413, 0.5953, 0.0046], ["H", "4e", 0.1761, 0.5778, 0.6421], ["H", "4e", 0.1635, 0.5322, 0.4552], ["H", "4e", 0.2691, 0.1959, 0.6445], ["H", "4e", 0.3416, 0.1104, 0.2248], ["H", "4e", 0.3755, 0.0242, 0.8262], ["H", "4e", 0.5233, 0.6404, 0.9854], ["N", "4e", 0.1285, 0.6549, 0.0592], ["S", "4e", 0.0205, 0.2456, 0.8056], ["S", "4e", 0.1224, 0.0036, 0.3577]], "relaxed_in": "r²SCAN+rVV10", "starting_structure": "a measured one from the Crystallography Open Database"}, "ground_state": {"method": "r²SCAN+rVV10", "program": "dft", "energy_above_hull_meV_per_atom": 187, "band_gap_eV": 2.95, "magnetic_order": "none"}, "notes_on_the_results": {"notes": ["Spin–orbit coupling doesn't change the gap in r²SCAN on this structure, and so is taken not to change HSE06's.", "The remaining notes are on the crystal's structure and ground state.", "Its volume ends 7% smaller and its cell's a ends 11% shorter than in the measured structure from which it began. The calculation leaves out thermal and zero-point expansion."]}, "run_times": {"this_property": ["HSE06 single point with band energies (76 atoms, 12 k-points, bands at 7 k-points): 43 s on 32 vCPUs (Intel Xeon).", "r²SCAN single point, 2 runs (76 atoms): 7 s (12 k-points) and 14 s (48 k-points) on 16 vCPUs (AMD EPYC).", "r²SCAN single point with band energies, 2 runs (76 atoms, 12 k-points): 34 s (bands at 62 k-points) and 42 s (bands at 17 k-points) on 16 vCPUs (AMD EPYC).", "r²SCAN+SOC single point with band energies (76 atoms, 12 k-points, with a search for the band edges over many further k-points): 43 s on 16 vCPUs (AMD EPYC).", "Together these used 60 vCPU-minutes.", "Of these, the runs added for a study of the band edges with spin–orbit coupling (methods run: r²SCAN, r²SCAN+SOC) used 37 vCPU-minutes.", "A calculation may also rest on runs that weren't added for it."]}}